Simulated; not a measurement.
{"material": "amorphous SiO₂/largely crystalline HfO₂ with an oxide layer of 75% Ce and 25% Lu", "family": "dipole layers between amorphous silica and largely crystalline hafnia", "design": {"dopant": "Lu", "codopant": "Ce", "share": 75}, "added_cations_1e14_per_cm2": {"Ce": 5.44, "Lu": 1.81}, "method": "Learned potentials made this structure. NEP89 quenched the two films, and PET-MAD relaxed them, and then, with every mass set to 25 u, melted the middle of the stack at 5000 K, held it at 3200 K for 4.5 ps, cooled it to 1400 K in 9 ps and then to 100 K, and relaxed it. r²SCAN at 500 eV (PAW, Γ point, dipole correction) then relaxed it for up to 12 steps, towards 0.12 eV/Å. Atoms tagged 0 stayed where the potentials put them, and those tagged 2 moved as one body. The undoped stacks' and crystalline oxides' values were calculated beforehand in the DFT code, with the same PAW files. A threshold shift is the vacuum step of a blank, which is the same stack with a layer of HfO₂, less this stack's.", "check_against_measurements": "This method missed its check: for six elements, differences between mean shifts were 0.32 V off, where 0.25 was allowed and predicting no change gives 0.44. That supports a large change's direction, and not its size. The other quantities are unchecked. No measured shift was compared for Ce. No measured shift was compared for Lu.", "limits": "There is no silicon channel, gate metal or fixed charge, and the layer was put at the interface by hand. The potentials have no explicit long-range electrostatics. PET-MAD's energies favour large dipoles more than r²SCAN's do, so it probably exaggerates differences between layers. The slab's free faces can set its gap. The melt's height is fixed by an assumed volume for each oxide, which the added thickness mostly repeats.", "note": "This is one small glass. Its step scatters from glass to glass by 0.6 to 1.2 V, depending on the layer, so only the mean of many is a prediction. A state's shares are as the DFT code divides it among the atoms, and another division would give other shares.", "zero_of_the_shifts": "The blank only adds HfO₂ to HfO₂, which should shift nothing, yet its vacuum step lies 0.26 ± 0.05 V from that of the stack with no layer, for an unknown cause. So the zero of these shifts is unsure by about that much, and those from the blank were mostly more negative than the measured ones.", "threshold_shift_of_all_cells_V": {"mean": -0.427, "standard_error": 0.062, "cells": 127, "mean_from_the_stack_with_no_layer": -0.159}, "r2SCAN": {"vacuum_step_hafnia_less_silica_eV": -0.962, "slab_gap_eV": 1.291, "highest_filled_state_shares": {"O": 0.84, "Si": 0.01, "Hf": 0.01, "Ce": 0.13, "Lu": 0.01}, "lowest_empty_state_shares": {"O": 0.03, "Si": 0.0, "Hf": 0.0, "Ce": 0.97, "Lu": 0.0}, "threshold_shift_V": -0.014, "largest_force_left_eV_per_angstrom": 0.102, "dopants": {"Ce": {"effective_coordination_number": 4.83, "oxygen_bond_angstrom": 2.214, "share_of_its_oxygens_on_Si": 0.52, "share_of_its_oxygens_on_Hf": 0.36}, "Lu": {"effective_coordination_number": 5.01, "oxygen_bond_angstrom": 2.199, "share_of_its_oxygens_on_Si": 0.58, "share_of_its_oxygens_on_Hf": 0.33}}, "Si_O_Si_bridges": 39, "oxygens_on_one_Si": 18, "O_O_bonds": 0}, "structure_from_the_learned_potentials": {"cell_angstrom": [10.5, 10.5, 30.0], "elements": "O O O O O O Si O Si Si Si O O O O O Si Si Si O O O O O O Si Si Si O O O Si O O O O Si O O O O Si O O O O Si Si O O Si Si O O Si O O O O O Si Si Si Si O O O Si O O O Si O O Hf O O Hf O Hf O O O Hf O Hf O O O O Hf O Hf Hf Hf Hf O O O O O O Hf O O O Hf O Hf O O O O Hf O O Hf Hf O O O Hf O O Hf O Hf O O O Hf Hf O O O Hf Hf O O O O Hf O O O O O O Ce Ce Ce O Ce O O O Ce O O O Lu Lu Ce O O O O", "tags": "10111001101101000101001001100010000101111001000010001111001111100101010121112212222122111221211121121122211112112222121221122112211122122111222111111111111111111111111", "positions_angstrom": [[8.115, 2.664, 10.124], [5.072, 6.774, 6.745], [4.175, 7.162, 10.229], [10.307, 3.079, 11.644], [10.139, 8.748, 12.649], [7.881, 7.636, 6.407], [1.552, 8.604, 6.75], [5.474, 5.244, 17.187], [3.129, 5.885, 9.897], [4.148, 9.952, 6.582], [6.797, 10.111, 11.49], [6.053, 8.265, 17.339], [2.979, 3.093, 6.652], [2.222, 2.818, 12.624], [3.766, 5.393, 8.474], [9.77, 1.144, 8.839], [4.413, 2.364, 6.883], [7.221, 5.824, 12.115], [8.202, 1.289, 9.243], [3.29, 4.681, 10.927], [1.189, 4.68, 8.234], [5.832, 3.13, 6.575], [0.214, 3.146, 14.434], [2.469, 7.542, 7.614], [9.342, 5.638, 5.686], [8.674, 8.344, 13.295], [2.207, 7.636, 16.5], [9.357, 4.074, 6.133], [6.7, 7.83, 8.599], [0.802, 9.751, 7.613], [1.531, 6.374, 9.958], [0.252, 5.694, 9.095], [4.373, 0.968, 6.035], [9.897, 6.681, 8.094], [2.63, 5.498, 6.151], [5.866, 8.92, 10.878], [3.447, 0.871, 9.036], [0.771, 6.429, 19.007], [0.495, 10.002, 10.331], [4.61, 3.13, 12.642], [8.022, 4.41, 11.835], [7.42, 2.819, 6.855], [1.883, 1.278, 8.853], [6.126, 5.185, 13.077], [0.444, 3.66, 6.045], [4.423, 2.023, 8.472], [1.805, 4.212, 6.777], [0.62, 0.262, 8.853], [5.99, 0.859, 12.102], [3.784, 10.035, 8.175], [9.432, 7.019, 6.554], [6.34, 7.835, 7.021], [10.076, 4.573, 16.914], [9.675, 4.967, 9.99], [5.825, 7.564, 10.021], [3.235, 5.37, 13.402], [8.34, 2.939, 5.447], [7.462, 1.465, 7.788], [8.54, 8.126, 14.869], [3.672, 0.671, 10.604], [3.264, 4.036, 12.44], [10.271, 2.306, 13.105], [5.422, 1.312, 15.612], [3.541, 6.37, 7.2], [8.438, 3.956, 7.531], [7.655, 0.106, 10.167], [2.795, 9.296, 5.877], [9.111, 3.744, 10.839], [5.598, 9.187, 6.457], [7.711, 9.489, 12.648], [0.24, 7.899, 6.01], [0.582, 9.886, 11.974], [7.808, 3.092, 22.535], [5.248, 1.678, 17.179], [2.219, 6.505, 20.461], [8.654, 4.908, 20.702], [7.807, 10.093, 22.535], [3.969, 1.338, 23.032], [1.008, 3.406, 18.685], [1.304, 6.587, 24.127], [7.851, 1.34, 24.492], [10.336, 6.589, 22.733], [10.335, 3.089, 22.735], [7.748, 2.886, 20.401], [2.598, 4.838, 24.503], [1.304, 3.087, 24.128], [4.549, 9.111, 13.46], [3.575, 3.612, 15.7], [1.203, 1.705, 16.726], [7.851, 4.84, 24.49], [6.558, 3.087, 24.122], [3.502, 6.528, 18.94], [9.221, 4.838, 23.02], [2.215, 3.101, 20.383], [4.714, 4.855, 18.95], [8.016, 10.075, 20.377], [0.158, 1.338, 24.548], [1.011, 4.746, 20.751], [0.384, 0.812, 12.764], [5.411, 1.337, 24.553], [4.022, 1.041, 14.78], [9.037, 1.338, 20.933], [1.304, 10.087, 24.128], [0.157, 4.839, 24.549], [2.557, 6.591, 22.546], [6.618, 8.655, 20.09], [10.095, 4.792, 19.009], [5.928, 6.305, 19.711], [4.932, 1.591, 19.097], [10.334, 10.087, 22.736], [3.724, 8.265, 20.909], [2.704, 8.128, 14.993], [5.082, 10.088, 22.74], [6.558, 6.587, 24.121], [2.598, 1.341, 24.504], [5.411, 8.337, 24.553], [4.872, 8.134, 18.963], [9.221, 1.338, 23.02], [4.173, 10.146, 19.103], [2.556, 3.092, 22.545], [7.808, 6.592, 22.535], [7.695, 6.809, 20.364], [3.542, 3.135, 18.825], [2.599, 8.34, 24.502], [3.97, 8.337, 23.03], [9.096, 8.28, 20.874], [10.345, 8.194, 18.745], [5.411, 4.838, 24.553], [7.85, 8.339, 24.489], [1.312, 8.638, 20.068], [2.653, 10.113, 20.465], [4.832, 8.826, 15.653], [0.157, 8.336, 24.55], [5.082, 3.088, 22.74], [6.715, 1.056, 19.909], [6.558, 10.086, 24.122], [9.222, 8.338, 23.019], [8.884, 1.515, 16.621], [8.837, 3.12, 18.805], [3.771, 1.456, 20.926], [5.082, 6.587, 22.738], [3.969, 4.837, 23.031], [2.556, 10.094, 22.546], [3.59, 4.828, 20.878], [5.969, 3.428, 19.701], [8.658, 2.189, 13.429], [3.509, 8.392, 17.233], [6.1, 10.35, 15.551], [10.393, 1.395, 18.189], [5.133, 4.884, 15.125], [1.624, 3.841, 16.264], [5.572, 7.118, 15.031], [8.61, 3.236, 15.676], [6.275, 2.553, 14.911], [2.116, 9.452, 12.312], [7.553, 5.039, 15.493], [3.54, 0.95, 12.702], [6.592, 6.326, 10.703], [0.852, 8.366, 17.059], [9.236, 9.917, 18.774], [7.493, 7.015, 16.311], [6.687, 2.766, 12.764], [3.318, 7.674, 12.948], [8.704, 6.793, 18.546], [1.402, 1.151, 20.002], [8.272, 6.915, 12.598], [2.158, 6.027, 16.452]]}, "structure_after_r2SCAN": {"cell_angstrom": [10.5, 10.5, 30.0], "elements": "O O O O O O Si O Si Si Si O O O O O Si Si Si O O O O O O Si Si Si O O O Si O O O O Si O O O O Si O O O O Si Si O O Si Si O O Si O O O O O Si Si Si Si O O O Si O O O Si O O Hf O O Hf O Hf O O O Hf O Hf O O O O Hf O Hf Hf Hf Hf O O O O O O Hf O O O Hf O Hf O O O O Hf O O Hf Hf O O O Hf O O Hf O Hf O O O Hf Hf O O O Hf Hf O O O O Hf O O O O O O Ce Ce Ce O Ce O O O Ce O O O Lu Lu Ce O O O O", "tags": "10111001101101000101001001100010000101111001000010001111001111100101010121112212222122111221211121121122211112112222121221122112211122122111222111111111111111111111111", "positions_angstrom": [[8.124, 2.645, 10.167], [5.072, 6.774, 6.745], [4.23, 7.107, 10.245], [10.43, 3.022, 11.536], [10.264, 8.72, 12.603], [7.881, 7.636, 6.407], [1.552, 8.604, 6.75], [5.807, 5.374, 17.104], [3.126, 5.872, 9.894], [4.148, 9.952, 6.582], [6.854, 10.068, 11.474], [6.262, 8.355, 17.209], [2.979, 3.093, 6.652], [2.328, 2.817, 12.707], [3.766, 5.393, 8.474], [9.77, 1.144, 8.839], [4.413, 2.364, 6.883], [7.322, 5.824, 12.058], [8.202, 1.289, 9.243], [3.245, 4.651, 10.901], [1.189, 4.68, 8.234], [5.832, 3.13, 6.575], [0.29, 3.161, 14.304], [2.469, 7.542, 7.614], [9.342, 5.638, 5.686], [8.794, 8.343, 13.234], [2.46, 7.67, 16.377], [9.357, 4.074, 6.133], [6.7, 7.83, 8.599], [0.802, 9.751, 7.613], [1.534, 6.383, 9.945], [0.252, 5.694, 9.095], [4.373, 0.968, 6.035], [9.897, 6.681, 8.094], [2.63, 5.498, 6.151], [5.927, 8.836, 10.921], [3.447, 0.871, 9.036], [0.99, 6.477, 18.871], [0.546, 9.97, 10.304], [4.7, 3.103, 12.499], [8.165, 4.417, 11.878], [7.42, 2.819, 6.855], [1.883, 1.278, 8.853], [6.149, 5.245, 12.952], [0.444, 3.66, 6.045], [4.423, 2.023, 8.472], [1.805, 4.212, 6.777], [0.62, 0.262, 8.853], [6.045, 0.822, 12.066], [3.784, 10.035, 8.175], [9.432, 7.019, 6.554], [6.34, 7.835, 7.021], [10.274, 4.612, 16.752], [9.673, 4.94, 9.953], [5.879, 7.512, 10.017], [3.348, 5.367, 13.361], [8.34, 2.939, 5.447], [7.462, 1.465, 7.788], [8.695, 8.11, 14.802], [3.699, 0.66, 10.595], [3.359, 4.024, 12.412], [10.382, 2.258, 13.01], [5.657, 1.348, 15.522], [3.541, 6.37, 7.2], [8.438, 3.956, 7.531], [7.651, 0.07, 10.115], [2.795, 9.296, 5.877], [9.184, 3.711, 10.834], [5.598, 9.187, 6.457], [7.839, 9.498, 12.594], [0.24, 7.899, 6.01], [0.722, 9.84, 11.936], [8.044, 3.152, 22.377], [5.579, 1.764, 17.079], [2.458, 6.563, 20.303], [8.912, 4.962, 20.546], [8.043, 10.153, 22.378], [4.205, 1.398, 22.874], [1.27, 3.463, 18.505], [1.539, 6.647, 23.97], [8.087, 1.4, 24.334], [10.571, 6.649, 22.576], [10.57, 3.149, 22.578], [8.006, 2.941, 20.253], [2.834, 4.898, 24.346], [1.54, 3.147, 23.97], [4.733, 9.211, 13.375], [3.806, 3.604, 15.585], [1.466, 1.771, 16.534], [8.087, 4.899, 24.333], [6.794, 3.146, 23.964], [3.736, 6.582, 18.791], [9.457, 4.898, 22.862], [2.465, 3.153, 20.215], [4.977, 4.923, 18.84], [8.279, 10.135, 20.218], [0.393, 1.397, 24.39], [1.264, 4.789, 20.596], [0.558, 0.779, 12.713], [5.647, 1.396, 24.395], [4.214, 0.939, 14.829], [9.292, 1.391, 20.78], [1.54, 10.146, 23.97], [0.393, 4.899, 24.392], [2.793, 6.651, 22.388], [6.874, 8.72, 19.938], [10.345, 4.822, 18.849], [6.145, 6.382, 19.639], [5.197, 1.657, 18.982], [10.57, 10.147, 22.579], [3.957, 8.328, 20.757], [2.898, 8.192, 14.864], [5.318, 10.147, 22.582], [6.794, 6.646, 23.963], [2.834, 1.401, 24.347], [5.646, 8.396, 24.395], [5.109, 8.204, 18.844], [9.457, 1.398, 22.862], [4.424, 10.216, 18.966], [2.792, 3.152, 22.387], [8.044, 6.651, 22.377], [7.935, 6.867, 20.218], [3.814, 3.203, 18.684], [2.835, 8.4, 24.344], [4.206, 8.397, 22.873], [9.35, 8.331, 20.712], [10.565, 8.229, 18.584], [5.647, 4.897, 24.395], [8.086, 8.399, 24.332], [1.561, 8.705, 19.87], [2.888, 10.179, 20.308], [5.048, 8.958, 15.548], [0.392, 8.396, 24.392], [5.318, 3.147, 22.582], [6.985, 1.118, 19.756], [6.794, 10.146, 23.964], [9.458, 8.397, 22.862], [9.139, 1.568, 16.461], [9.091, 3.152, 18.652], [4.013, 1.516, 20.777], [5.318, 6.646, 22.581], [4.205, 4.897, 22.874], [2.792, 10.153, 22.388], [3.841, 4.892, 20.728], [6.229, 3.494, 19.578], [8.768, 2.126, 13.291], [3.72, 8.473, 17.114], [6.399, 10.419, 15.434], [10.639, 1.441, 18.003], [5.28, 4.952, 15.057], [1.8, 3.883, 16.045], [5.679, 7.204, 14.906], [8.75, 3.286, 15.531], [6.415, 2.601, 14.756], [2.255, 9.385, 12.242], [7.69, 5.086, 15.275], [3.621, 0.944, 12.716], [6.703, 6.269, 10.615], [1.07, 8.355, 16.898], [9.507, 9.98, 18.623], [7.649, 7.0, 16.255], [6.786, 2.738, 12.633], [3.587, 7.681, 12.9], [8.907, 6.843, 18.38], [1.652, 1.211, 19.836], [8.36, 6.94, 12.504], [2.503, 6.062, 16.314]]}, "run_times": ["melt and quench of 2 cells with the learned potential PET-MAD, 64 runs (167 atoms): 2,022 to 11,481 s each on 4 vCPUs (AMD EPYC, Intel Xeon).", "r²SCAN relaxation, 128 runs (167 atoms): 419 to 11,751 s each on 16 vCPUs (AMD EPYC, Intel Xeon).", "HSE06 single point, 4 runs (167 atoms): 603 to 1,278 s each on 16 vCPUs (AMD EPYC, Intel Xeon)."]}